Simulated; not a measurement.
{"formula": "Lu3ScO6", "space_group": "R-3", "property": "relaxed structure and formation energy", "method": {"name": "r²SCAN", "program": "dft", "known_error": "On oxides and halides in our tests, it missed measured formation enthalpies by 0.07 eV per atom and volumes by 1% on average. Its competing phases and elements may have used any of our builds. Put on one zero, their energies agreed within 0.13 meV per atom in nine of ten, but about one magnetic run in fifty ended in another state."}, "notes": ["A learned potential took the relaxation's first steps, and DFT finished it. No distortion of lower symmetry was looked for, except any that an order of spins or orbitals brings, so the crystal may be unstable against one.", "The hull is built from a list of measured and predicted phases of these elements, in the same method. Most of those were relaxed by a learned potential and then loosely by DFT, which in a few left the potential's cell as it was.", "In our tests the cohesive energies of 22 transition metals missed by 0.4 eV per atom on average, and a compound carries its elements' errors in proportion.", "A label such as Sc1 counts that element's sites, in the structure's order.", "The formation energy is relative to hcp Lu (ferromagnetic in r²SCAN, unlike the real metal; the moments lower that metal by about 25 meV per Lu atom), hcp Sc (ferromagnetic in r²SCAN, unlike the real metal; the moments lower that metal by about 40 meV per Sc atom) and O₂ molecules.", "Our list of phases has no other structure of this formula, so none was compared.", "The gap in r²SCAN is typically 20 to 30% too narrow, by our tests."], "values": {"formation_energy_eV_per_atom": -3.86, "energy_above_hull_meV_per_atom": 0, "cohesive_energy_eV_per_atom": 7.27, "band_gap_eV": 4.77, "gap_is_direct": true, "least_direct_gap_eV": 4.77, "density_g_per_cm3": 8.27, "volume_Å3_per_atom": 13.37, "magnetic_order": "none", "dimensions_of_bonding": 3, "is_polar": false, "nearest_neighbours_Å": {"Sc–O": 2.09, "Lu–O": 2.16}, "neighbours": {"Lu": "6 O at 2.16 to 2.29 Å", "Sc1": "6 O at 2.09 Å [ScO₆ octahedron, angles 84 to 96°]", "Sc2": "6 O at 2.13 Å [ScO₆ octahedron, angles 82 to 98°]", "O1": "1 Sc at 2.13 Å and 3 Lu (1 at 2.16, 1 at 2.28 and 1 at 2.29 Å)", "O2": "1 Sc at 2.09 Å and 3 Lu (1 at 2.20, 1 at 2.23 and 1 at 2.24 Å)"}, "shortest_distances_of_other_pairs_Å": {"Lu–Sc": 3.2, "Lu–Lu": 3.4}, "lowest_mixture_of_other_formulas": [{"formula": "Lu2O3", "space_group": "Ia-3", "share_of_atoms": 0.75, "formation_energy_eV_per_atom": -3.86, "structure_is_from": "the Materials Project"}, {"formula": "Sc2O3", "space_group": "Ia-3", "share_of_atoms": 0.25, "formation_energy_eV_per_atom": -3.857, "structure_is_from": "the Materials Project"}], "energy_above_that_mixture_meV_per_atom": -1}, "structure": {"cell": {"a": 9.266, "c": 10.786}, "sites": [["Lu", "18f", 0.0411, 0.2666, 0.2062], ["Sc", "3a", 0, 0, 0], ["Sc", "3b", 0, 0, 0.5], ["O", "18f", 0.0258, 0.2112, 0.4024], ["O", "18f", 0.0279, 0.1865, 0.8771]], "relaxed_in": "r²SCAN", "before_relaxation": {"source": "a guess, made by putting other elements into another crystal's structure, and relaxing or resizing it with learned potentials", "space_group": "R-3", "cell": {"a": 9.25, "c": 10.768}, "sites": [["Lu", "18f", 0.0414, 0.2671, 0.206], ["Sc", "3a", 0, 0, 0], ["Sc", "3b", 0, 0, 0.5], ["O", "18f", 0.0259, 0.2108, 0.4019], ["O", "18f", 0.0279, 0.1866, 0.8773]]}}, "notes_on_the_results": {"notes": ["Through its 6 O, Lu shares edges with 4 Lu and 2 Sc, and corners with 4 Lu (Lu–O–Lu 123 to 126°) and 2 Sc. Through its 6 O, each Sc shares edges with 6 Lu, and corners with 6 Lu.", "The relaxed crystal is itself among the listed phases, one built by analogy with a form of Ho₃ScO₆.", "No moments survive from a start with parallel spins.", "The band gap is direct, at Γ."]}, "run_times": {"relaxation_and_ground_state": ["The learned potential PET-MAD, first guess at the structure, which DFT may not use (20 atoms): 10 s on 4 vCPUs (Intel Xeon).", "r²SCAN single point (20 atoms, 54 k-points, spin-polarised): 18 s on 4 vCPUs (AMD EPYC).", "r²SCAN single point (20 atoms, 160 k-points): 8 s on 16 vCPUs (AMD EPYC).", "r²SCAN relaxation (20 atoms, 54 k-points, 5 steps): 8 s on 16 vCPUs (AMD EPYC).", "r²SCAN single point with band energies (20 atoms, 54 k-points, bands at 55 k-points): 8 s on 16 vCPUs (AMD EPYC).", "r²SCAN single point with band energies (20 atoms, 54 k-points, bands at 3 k-points): 12 s on 4 vCPUs (AMD EPYC).", "Together these used 9.1 vCPU-minutes."]}}